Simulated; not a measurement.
{"film": "amorphous In–Ga oxide (In:Ga = 1:1)", "defect": "one added H", "method": "Plane-wave PAW DFT in VASP 6.6.1, with the potentials In_d, Ga_d_GW, Zn, O and H, at 450 eV, in a periodic amorphous cell of about 72 metal atoms, made self-consistent at the one k-point (¼, ¼, ¼). Each run begins with a rough one in PBEsol, which in a charged cell gives a BRMIX warning, as it starts from neutral atoms. Every run is a single point at a structure that r²SCAN relaxed in our DFT code, in a cell that a learned potential had quenched. A defect's structure is a minimum from a search about one site. It needn't be the lowest there, nor its charge the stable one. The cell has one defect for about 100 O, and a uniform background cancels any charge. Its O are matched to the perfect film's by the least movement, which also names any vacant site, and a distance from the defect is from the nearest of that site and its H. r²SCAN and LAK are meta-GGAs, and HSE06 is a screened hybrid. A quadrupole coupling, as NMR sees it, is C_Q = eQV_zz/h, where V_zz is the largest principal value in size of the electric field gradient at the nucleus, with the atoms at rest and no spin. η is that tensor's asymmetry, from 0 to 1, and near 1 the sign of C_Q means little. Q is 2.85783 for ²H, −25.58 for ¹⁷O, 772 for ¹¹⁵In, 107 for ⁷¹Ga and 122 for ⁶⁷Zn, in mb (Pyykkö, Mol. Phys. 116, 1328, 2018), the last good to 8%. The cores are frozen, so their polarisation is left out. The atoms described are any H, any hydroxyl's O, the nearest metal to any H on metal and, where electrons are trapped, the nearby metal or pair of metals whose spheres gain most s electrons in r²SCAN. Beside an H, those must also match the metals that hold the electrons in our DFT code. If that leaves no O or no metal, the most changed one is added, which is that within 4 Å whose 1s level the defect moves most, up or down. In, Ga and Zn count as bonded to O within 2.65, 2.35 and 2.5 Å, and to H within 2.45, 2.2 and 2.25, and H to O within 1.3.", "film's_making": "The film is modelled by 8 cubic, periodic and stoichiometric cells of 180 atoms, with no surface and no hydrogen of their own. A learned potential cooled each from a melt, at 10 K/ps from 1,900 to 700 K, at no pressure. r²SCAN relaxed the cells to zero pressure, though a cube keeps a shear stress of about 1 GPa, and aged them: it put a vacancy (neutral, and +2) or a proton at each O, or a hydride beside each metal atom, relaxed, undid that and relaxed again, and kept any form that was over 0.04 eV lower with no O–O or metal–metal bond. A wider search can still find lower ones. A sputtered or ALD film isn't made so, and its structure may differ.", "known_errors": "Against PySCF's r²SCAN with all electrons in 11 small molecules, the gradients at In, Ga and Zn were on average 10 to 12% too small with the usual potentials, and 2 to 4% with semicore ones, which free the next s and p shells. With either they were about 4% too small at O, and 3% too large at H. In four cells of amorphous InGaZnO₄, semicore potentials raised In's by 10%, Ga's by 9% and Zn's by 4%. No value here is corrected for that. In five defects' cells with the usual potentials, a cutoff of 600 eV or four k-points moved an element's in r²SCAN by under 1% on average. No larger cell was tried, and no second code has repeated a film.", "lab_check": "Against seven measured couplings of Zn, Ga and O in crystalline oxides and hydroxides, r²SCAN's median miss was 20%, which misses our bar of 15%, LAK's 20% and HSE06's 18%. r²SCAN's were 20 to 26% too small at three Ga, 43% at the one Zn, and up to 17% too large at three O. With semicore potentials, which we tried afterwards, its median miss was 18%. We found none at In or H, or in a film.", "series": "Quadrupole couplings: added H atoms in amorphous In–Ga oxide (In:Ga = 1:1)", "cell": {"name": "cell 4, site 91", "atoms_with_no_defect": "In36 Ga36 O108", "side_Å": 13.31, "film's_density_g/cm³": 6.02}, "charge": "−1", "hydrogen_is": "H on metal", "atoms_within_4_Å_of_the_defect_or_described_below,_by_their_numbers_in_this_cell,_xyz_in_Å": "H 180: 0.00 0.00 0.00; In 17: -0.44 -1.81 0.05; In 12: -0.04 1.71 -1.58; O 129: 1.00 -0.02 -2.46; O 154: 0.14 -1.69 2.11; In 4: 1.51 0.08 2.25; O 119: -2.27 1.03 -1.15; O 136: 0.28 2.82 0.19; O 158: 1.58 -2.45 -0.60; O 166: -2.54 -1.44 0.70; O 91: -1.37 -1.73 -2.07; O 157: -0.27 0.92 2.89; O 123: 2.95 -0.52 0.85; In 1: -1.77 -0.55 2.64; Ga 60: 1.99 -1.62 -2.18; In 21: -3.22 -0.90 -1.35; Ga 52: -0.44 -0.77 -3.50; In 30: -0.80 2.80 2.18; O 164: -2.76 1.53 1.87; Ga 40: -3.47 1.62 0.16; Ga 38: 2.98 -2.34 0.62; O 170: -0.98 1.17 -3.55; O 163: 2.57 1.84 2.26; O 88: 1.77 2.52 -2.51; O 116: -0.56 -3.94 -0.32", "about_this_form": ["This form came from a search for H on metal, which usually isn't the lowest at this charge: in r²SCAN a hydroxyl beside a metal–metal bond is often lower."], "nuclei": [{"nucleus": "²H of atom 180", "is": "an H on metal", "neighbours_(and_how_many_O_each_metal_has)": "In at 1.87 Å (5 O), In at 2.33 Å (6 O); nearest O at 2.65 and 2.71 Å", "C_Q_MHz": {"r²SCAN": 0.041, "LAK": 0.043, "HSE06": 0.042}, "η": {"r²SCAN": 0.29, "LAK": 0.3, "HSE06": 0.29}}, {"nucleus": "¹⁷O of atom 170", "is": "the most changed O within 4 Å", "neighbours_(and_how_many_O_each_metal_has)": "Ga at 1.90 Å (4 O), Ga at 2.01 Å (5 O), Ga at 2.08 Å (6 O), In at 2.25 Å (6 O)", "from_the_defect_Å": 3.87, "in_the_perfect_film": "Ga at 1.88 Å (4 O), Ga at 1.92 Å (4 O), In at 2.19 Å (6 O), Ga at 2.33 Å (6 O)", "moved_from_there_Å": 0.25, "in_the_perfect_film_in_r²SCAN": {"C_Q_MHz": -3.2, "η": 0.98}, "C_Q_MHz": {"r²SCAN": 2.78, "LAK": 2.7, "HSE06": 2.81}, "η": {"r²SCAN": 0.93, "LAK": 0.93, "HSE06": 0.93}}, {"nucleus": "¹¹⁵In of atom 17", "is": "the nearest metal to an H on metal", "neighbours": "O at 2.14, 2.16, 2.22, 2.22 and 2.32 Å; H at 1.87 Å; nearest metal In at 3.17 Å", "from_the_defect_Å": 1.87, "in_the_perfect_film": "O at 2.11, 2.15, 2.16, 2.18, 2.26 and 2.39 Å; nearest metal Ga at 3.02 Å", "moved_from_there_Å": 0.09, "in_the_perfect_film_in_r²SCAN": {"C_Q_MHz": 56, "η": 0.85}, "C_Q_MHz": {"r²SCAN": -179, "LAK": -180, "HSE06": -186}, "η": {"r²SCAN": 0.12, "LAK": 0.12, "HSE06": 0.12}}], "other_atoms_within_4_Å": {"columns": "the atom (and its neighbours), its distance from the defect in Å, C_Q in MHz in the perfect film in r²SCAN, the same here in r²SCAN, LAK and HSE06, and η here in r²SCAN", "rows": ["In 12 (6 O and 1 H, was 6 O) 2.33 161 -176 -176 -185 0.88", "O 129 (In2Ga2, was In2Ga) 2.65 4.79 -1.99 -1.86 -2.10 0.62", "O 154 (In3Ga) 2.71 -2.46 -2.20 -2.10 -2.29 0.09", "In 4 (5 O) 2.71 237 237 235 247 0.16", "O 119 (In2Ga2) 2.74 -2.09 -2.31 -2.27 -2.33 0.42", "O 136 (In4) 2.84 -1.41 -1.63 -1.44 -1.79 0.80", "O 158 (InGa2, was In2Ga2) 2.98 3.99 4.00 3.78 4.14 0.59", "O 166 (In4) 3.00 4.45 4.09 3.85 4.30 0.17", "O 91 (In3Ga) 3.03 3.66 2.18 2.00 2.34 0.32", "O 157 (In3Ga) 3.04 1.62 1.50 -1.33 1.63 0.86", "O 123 (InGa2) 3.11 6.33 6.41 6.00 6.60 0.43", "In 1 (7 O) 3.22 -187 -190 -189 -199 0.55", "Ga 60 (5 O) 3.37 -12.9 -11.0 -11.1 -11.3 0.76", "In 21 (6 O) 3.61 -166 168 168 175 0.67", "Ga 52 (5 O, was 4 O) 3.61 -11.4 22.9 22.9 23.5 0.72", "In 30 (6 O) 3.64 -382 -357 -356 -375 0.37", "O 164 (In3Ga) 3.67 2.96 2.92 2.81 3.01 0.74", "Ga 40 (4 O) 3.83 14.2 13.6 13.7 14.3 0.79", "Ga 38 (4 O) 3.84 14.6 15.6 15.5 16.0 0.07", "O 163 (In3) 3.89 4.36 4.57 4.26 4.78 0.29", "O 88 (In2Ga) 3.97 6.15 5.36 5.00 5.63 0.54", "O 116 (In4) 3.99 -2.20 -2.30 -2.15 -2.43 0.59"]}, "run_times": ["r²SCAN ground state, with core levels and field gradients, in VASP, 2 runs (180 to 181 atoms): 622 to 800 s each on 16 vCPUs (AMD EPYC, Intel Xeon).", "LAK ground state, with core levels and field gradients, in VASP (181 atoms): 1,151 s on 16 vCPUs (AMD EPYC).", "HSE06 ground state, with core levels and field gradients, in VASP (181 atoms): 3,824 s on 16 vCPUs (AMD EPYC)."]}